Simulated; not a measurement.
{"formula": "CaF2", "space_group": "P6_3/mmc", "property": "spin–orbit splittings at the band edges", "method": {"name": "r²SCAN with spin–orbit coupling", "program": "dft", "known_error": "In our tests on 11 semiconductors with no atom heavier than tellurium, r²SCAN's split-off energies were typically 5% under the measured ones (in Carrier and Wei, arXiv:cond-mat/0403409), while its gaps are usually too narrow, and its spin splittings have had only one test against measurement (Sakano et al., arXiv:1205.3005)."}, "notes": ["The bands, and so the gap, were made self-consistent with spin–orbit coupling, with no atom moved.", "The crystal has an inversion, which with time reversal keeps every level twofold, so no band's spins are split.", "The remaining notes are on the crystal's structure and ground state.", "The gap of a halide in r²SCAN is typically 25 to 35% too narrow, by our tests."], "values": {"r²SCAN_gap_without_the_coupling_eV": 6.94, "r²SCAN_gap_with_the_coupling_eV": 6.94, "valence_top_at": "Γ", "conduction_bottom_at": "Γ", "valence_spin_splitting_meV": 0, "valence_spin_splitting_coefficient_α_eV_Å": 0, "conduction_spin_splitting_meV": 0, "conduction_spin_splitting_coefficient_α_eV_Å": 0}, "measured": ["Measured on CaF2 (Fm-3m): band gap 12.0 eV.", "Measured on CaF2 (Fm-3m): band gap 12.5 eV.", "Measured on CaF2 (fluorite, Fm-3m): band gap 12.0 eV."], "structure": {"cell": {"a": 3.861, "c": 5.579}, "sites": [["Ca", "2c", "1/3", "2/3", 0.25], ["F", "2a", 0, 0, 0], ["F", "2d", "1/3", "2/3", 0.75]], "relaxed_in": "r²SCAN", "starting_structure": "a calculated one from the Materials Cloud three-dimensional crystals database, as copied in the data set Massive Atomic Diversity"}, "ground_state": {"method": "r²SCAN", "program": "dft", "energy_above_hull_meV_per_atom": 191, "magnetic_order": "none"}, "notes_on_the_results": {"notes": ["Without the coupling, neither edge is a threefold level that lies clear of the other bands, so no split-off energy is given.", "The remaining notes are on the crystal's structure and ground state.", "The crystal lies 191 meV per atom above another structure of this formula, a measured one (COD 2300449) in space group Fm-3m."]}, "run_times": {"this_property": ["r²SCAN+SOC single point with band energies (6 atoms, 144 k-points, with a search for the band edges over many further k-points): 4 s on 16 vCPUs (AMD EPYC)."]}}